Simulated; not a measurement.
{"material": "amorphous Al₀.₈Er₀.₂O₁.₅ on monolayer WSe₂", "family": "amorphous insulators on monolayer channels", "design": {"channel": "WSe2", "host": "Al", "guest": "Er", "share": 0.2, "nitrogen": 0}, "what": "one cell of amorphous Al₀.₈Er₀.₂O₁.₅", "formula": "Al37Er9O69", "method": "Quenched from the melt with the learned potential PET-MAD, which also gave the vibrations, and relaxed with its cell in r²SCAN (our DFT code). The gap with vibrations is from one snapshot, so its difference from the gap at rest is noisy. A gap is at Γ. It passes over one filled level for every 20 anions, and up to as many empty ones that are spread over fewer than ten atoms. Our DFT code is version 0.2.0, and VASP is version 6.6.1, in our patched build r10. PET-MAD gives forces in two ways, as the gradient of its energy and by a quicker direct prediction, which needn't agree with it. This cell was quenched with the gradient, and the glasses in the method's own check against measurements with the direct forces. The optical permittivity is from r²SCAN in VASP.", "check_against_measurements": {"summary": "This method failed its check, against 20 barriers for holes by photoemission on MoS₂ and WS₂ of one or more layers. A change of insulator was 1.31 eV off (root mean square), where 0.5 was allowed and predicting no change gives 1.28. The values were 1.0 eV off, and the worst, one each of TiO₂ and ZnO, 2.5 eV. Three changes of channel on silica were 0.95 eV off, against 0.57. Six conduction edges by internal photoemission were from 0.4 eV too low to 1.4 eV too high. These figures are from before hydrogen was tethered to the anions in the melt. The channel's gap, which the barrier for electrons subtracts, is unchecked, as are the density, the permittivity and the bonds.", "properties": {}}, "known_limit": "Where our DFT code holds a lanthanide's 4f shell in the core, it uses pslibrary's PAW files with an added f projector. That projector was set by agreement with VASP, so a repeat in VASP isn't wholly independent.", "caveats": ["The learned potential treated Er as Y. DFT has Er with its 4f shell in the core, so the edges leave out any 4f levels.", "By our own rule, a cell is partly crystallised if its cations' strongest Bragg peak is over half a perfect crystal's. Glassy ones have 0.15 to 0.4 of it, and some lie between.", "The hybrid's gaps of these glasses can miss those of real films by about 2 eV either way. Silica's is 9.9 eV against a measured 8.9 (Afanas'ev and Stesmans, 2000)."], "quench_ps": 14.1, "partly_crystallised": false, "density_g_cm3": 4.331, "optical_permittivity_zz": 2.874, "gap_ev": {"r2scan": 4.278, "hse06": 5.348, "dielectric_dependent_pbe0": 7.049, "dielectric_dependent_pbe0_with_vibrations": 6.793}, "cations": {"Al": {"anions_around": 4.568, "median_bond_angstrom": 1.801}, "Er": {"anions_around": 6.444, "median_bond_angstrom": 2.263}}, "largest_force_left_ev_angstrom": 0.042, "structure_from_learned_potential": {"lattice_angstrom": [[11.222, 0.0, 0.0], [0.0, 11.222, 0.0], [0.0, 0.0, 11.222]], "sites_fractional": [["O", 0.0706, 0.8505, 0.5182], ["Al", 0.1571, 0.3244, 0.7281], ["O", 0.6985, 0.1499, 0.5672], ["O", 0.6018, 0.4791, 0.637], ["Al", 0.8988, 0.2605, 0.8178], ["O", 0.4391, 0.8565, 0.6312], ["Er", 0.8861, 0.7428, 0.5867], ["Er", 0.707, 0.7581, 0.8999], ["Al", 0.5037, 0.5329, 0.8497], ["O", 0.4368, 0.5172, 0.4886], ["O", 0.1368, 0.1814, 0.3582], ["Al", 0.7159, 0.4906, 0.745], ["O", 0.6987, 0.9005, 0.7444], ["Al", 0.9586, 0.2971, 0.0798], ["O", 0.2146, 0.0441, 0.9559], ["Er", 0.5046, 0.1646, 0.1159], ["Al", 0.1971, 0.7671, 0.4959], ["Al", 0.544, 0.9226, 0.7339], ["O", 0.8091, 0.3635, 0.2213], ["Al", 0.4374, 0.4967, 0.1287], ["O", 0.34, 0.0444, 0.4695], ["O", 0.1684, 0.2431, 0.5958], ["O", 0.301, 0.485, 0.208], ["O", 0.0605, 0.2411, 0.8357], ["O", 0.6313, 0.1999, 0.3428], ["Al", 0.6003, 0.5683, 0.4967], ["O", 0.1692, 0.996, 0.7077], ["O", 0.9841, 0.1014, 0.5472], ["Al", 0.8349, 0.9077, 0.2926], ["O", 0.3292, 0.8114, 0.4197], ["O", 0.9257, 0.3176, 0.6401], ["Al", 0.9355, 0.3864, 0.3281], ["O", 0.1064, 0.6041, 0.0648], ["O", 0.0608, 0.3951, 0.4376], ["O", 0.8366, 0.1326, 0.7423], ["O", 0.9363, 0.9103, 0.1756], ["O", 0.4656, 0.6497, 0.1649], ["Al", 0.6717, 0.7967, 0.4228], ["Al", 0.1875, 0.2047, 0.9451], ["O", 0.038, 0.4063, 0.1943], ["O", 0.9301, 0.5528, 0.341], ["Al", 0.7548, 0.1163, 0.9958], ["Al", 0.7865, 0.188, 0.2688], ["O", 0.9339, 0.8999, 0.7032], ["Al", 0.2784, 0.1107, 0.3394], ["Al", 0.0577, 0.2387, 0.4838], ["Er", 0.9055, 0.579, 0.1322], ["O", 0.2783, 0.8137, 0.8585], ["O", 0.4173, 0.9832, 0.0953], ["O", 0.0616, 0.8608, 0.9391], ["O", 0.8695, 0.2195, 0.9712], ["Al", 0.8518, 0.1896, 0.5733], ["O", 0.7123, 0.5828, 0.176], ["O", 0.6907, 0.694, 0.5455], ["Al", 0.0746, 0.503, 0.9178], ["Al", 0.9499, 0.4698, 0.6539], ["O", 0.5811, 0.9377, 0.4511], ["O", 0.1761, 0.6443, 0.3967], ["O", 0.6171, 0.7811, 0.0571], ["O", 0.4917, 0.0667, 0.7214], ["Al", 0.1733, 0.9353, 0.8501], ["Al", 0.1588, 0.734, 0.9727], ["O", 0.7617, 0.3508, 0.7928], ["Al", 0.0441, 0.9727, 0.6125], ["Al", 0.1699, 0.5822, 0.6982], ["O", 0.0374, 0.5873, 0.5826], ["O", 0.1981, 0.4132, 0.972], ["O", 0.2429, 0.7098, 0.6368], ["O", 0.4737, 0.3838, 0.803], ["Er", 0.6074, 0.2255, 0.7442], ["O", 0.9477, 0.4407, 0.9891], ["Er", 0.4931, 0.3214, 0.3994], ["O", 0.1335, 0.6348, 0.8469], ["Al", 0.9278, 0.874, 0.0262], ["Al", 0.1704, 0.4646, 0.1263], ["O", 0.5403, 0.3944, 0.1874], ["Er", 0.368, 0.6344, 0.343], ["O", 0.9337, 0.1837, 0.202], ["O", 0.0615, 0.4543, 0.7627], ["O", 0.4418, 0.2895, 0.5882], ["Al", 0.6788, 0.4479, 0.245], ["O", 0.1999, 0.0321, 0.2196], ["Al", 0.4234, 0.4474, 0.6419], ["Al", 0.6193, 0.7077, 0.2], ["O", 0.3588, 0.2509, 0.0206], ["Al", 0.664, 0.0757, 0.4345], ["O", 0.6514, 0.5741, 0.8637], ["Al", 0.3693, 0.7533, 0.7339], ["O", 0.244, 0.8129, 0.0847], ["O", 0.5613, 0.6879, 0.3674], ["O", 0.7929, 0.0466, 0.3494], ["O", 0.2611, 0.4532, 0.6786], ["Al", 0.3531, 0.3611, 0.9125], ["O", 0.4237, 0.6058, 0.7408], ["O", 0.7036, 0.8238, 0.2651], ["Al", 0.4266, 0.913, 0.4847], ["O", 0.7055, 0.1315, 0.1402], ["O", 0.885, 0.2603, 0.419], ["O", 0.3911, 0.1983, 0.2844], ["O", 0.8316, 0.8388, 0.437], ["Er", 0.3234, 0.1351, 0.6486], ["O", 0.6488, 0.4556, 0.3963], ["O", 0.5065, 0.8095, 0.8387], ["Al", 0.2611, 0.9713, 0.0923], ["O", 0.84, 0.5697, 0.6963], ["O", 0.1059, 0.2182, 0.0785], ["Al", 0.0809, 0.1396, 0.2141], ["O", 0.4163, 0.5061, 0.9762], ["O", 0.6214, 0.1462, 0.9221], ["O", 0.8711, 0.7283, 0.0062], ["Al", 0.0612, 0.549, 0.4279], ["O", 0.2761, 0.2548, 0.813], ["Er", 0.4333, 0.8053, 0.019], ["Al", 0.8263, 0.9833, 0.7783], ["O", 0.8262, 0.9707, 0.941]]}, "structure_after_r2scan": {"lattice_angstrom": [[11.222, -0.115, -0.177], [-0.115, 11.007, 0.131], [-0.177, 0.131, 11.204]], "sites_fractional": [["O", 0.0734, 0.8525, 0.5213], ["Al", 0.1537, 0.3223, 0.7265], ["O", 0.6974, 0.1667, 0.551], ["O", 0.6027, 0.4851, 0.6412], ["Al", 0.8935, 0.2595, 0.8114], ["O", 0.4558, 0.8613, 0.6416], ["Er", 0.8886, 0.7502, 0.5951], ["Er", 0.7101, 0.7643, 0.9124], ["Al", 0.5073, 0.5326, 0.8576], ["O", 0.4359, 0.5258, 0.4864], ["O", 0.1127, 0.1563, 0.3514], ["Al", 0.7174, 0.4954, 0.7544], ["O", 0.7107, 0.8815, 0.7395], ["Al", 0.9607, 0.2814, 0.065], ["O", 0.224, 0.0391, 0.9596], ["Er", 0.4846, 0.1706, 0.1482], ["Al", 0.2008, 0.771, 0.4991], ["Al", 0.5639, 0.9475, 0.7557], ["O", 0.7951, 0.3601, 0.2235], ["Al", 0.431, 0.503, 0.1316], ["O", 0.3324, 0.0473, 0.476], ["O", 0.1652, 0.2467, 0.5918], ["O", 0.2981, 0.491, 0.2121], ["O", 0.0569, 0.239, 0.8353], ["O", 0.609, 0.2004, 0.3218], ["Al", 0.6015, 0.5715, 0.4953], ["O", 0.1764, 0.9991, 0.711], ["O", 0.9835, 0.1011, 0.5492], ["Al", 0.8451, 0.9199, 0.3035], ["O", 0.3353, 0.8163, 0.4278], ["O", 0.9164, 0.3267, 0.6476], ["Al", 0.9409, 0.3761, 0.3164], ["O", 0.1017, 0.5959, 0.0653], ["O", 0.0789, 0.3926, 0.417], ["O", 0.8406, 0.1291, 0.7298], ["O", 0.9543, 0.9432, 0.1855], ["O", 0.468, 0.6561, 0.1637], ["Al", 0.678, 0.8052, 0.4253], ["Al", 0.1855, 0.1999, 0.9497], ["O", 0.0316, 0.3918, 0.1804], ["O", 0.9364, 0.5466, 0.3224], ["Al", 0.7431, 0.0995, 0.9754], ["Al", 0.7649, 0.1916, 0.2344], ["O", 0.946, 0.899, 0.7136], ["Al", 0.26, 0.1039, 0.3421], ["Al", 0.0575, 0.2356, 0.4732], ["Er", 0.8981, 0.5613, 0.1246], ["O", 0.2876, 0.8149, 0.8649], ["O", 0.4189, 0.9858, 0.1139], ["O", 0.0692, 0.857, 0.9494], ["O", 0.8595, 0.2071, 0.9604], ["Al", 0.8555, 0.1937, 0.571], ["O", 0.709, 0.5805, 0.1742], ["O", 0.7069, 0.6892, 0.5362], ["Al", 0.0754, 0.4975, 0.9183], ["Al", 0.9472, 0.4791, 0.659], ["O", 0.5808, 0.943, 0.4445], ["O", 0.1793, 0.649, 0.3988], ["O", 0.6237, 0.797, 0.067], ["O", 0.4899, 0.0756, 0.6937], ["Al", 0.1795, 0.9324, 0.8532], ["Al", 0.1656, 0.7275, 0.9805], ["O", 0.7513, 0.3464, 0.7951], ["Al", 0.0485, 0.974, 0.616], ["Al", 0.1774, 0.5841, 0.7042], ["O", 0.0293, 0.5885, 0.5732], ["O", 0.1935, 0.4008, 0.9799], ["O", 0.247, 0.7162, 0.6435], ["O", 0.4774, 0.3813, 0.8087], ["Er", 0.6044, 0.2331, 0.7144], ["O", 0.9426, 0.4309, 0.9749], ["Er", 0.4802, 0.3287, 0.4012], ["O", 0.1428, 0.6327, 0.8526], ["Al", 0.9396, 0.8769, 0.0365], ["Al", 0.1674, 0.4578, 0.1309], ["O", 0.5287, 0.3955, 0.1937], ["Er", 0.3671, 0.6477, 0.3402], ["O", 0.9171, 0.1845, 0.1928], ["O", 0.0682, 0.4578, 0.7599], ["O", 0.4427, 0.2977, 0.5887], ["Al", 0.6709, 0.4473, 0.2506], ["O", 0.1951, 0.0151, 0.223], ["Al", 0.4249, 0.4576, 0.6439], ["Al", 0.6267, 0.7108, 0.204], ["O", 0.357, 0.2452, 0.0256], ["Al", 0.6597, 0.0846, 0.4231], ["O", 0.656, 0.5766, 0.8736], ["Al", 0.381, 0.7619, 0.7413], ["O", 0.2551, 0.8015, 0.0932], ["O", 0.5635, 0.6963, 0.3649], ["O", 0.7781, 0.0582, 0.3287], ["O", 0.2651, 0.4551, 0.6801], ["Al", 0.3552, 0.3562, 0.9134], ["O", 0.431, 0.6099, 0.7451], ["O", 0.7299, 0.8149, 0.2719], ["Al", 0.4315, 0.922, 0.4979], ["O", 0.6771, 0.141, 0.1066], ["O", 0.8959, 0.2667, 0.4264], ["O", 0.3667, 0.2084, 0.2948], ["O", 0.8325, 0.8701, 0.4561], ["Er", 0.3186, 0.1397, 0.6486], ["O", 0.6419, 0.4534, 0.4008], ["O", 0.516, 0.8224, 0.8522], ["Al", 0.2632, 0.9639, 0.1003], ["O", 0.845, 0.578, 0.7129], ["O", 0.0924, 0.1867, 0.0743], ["Al", 0.0512, 0.0978, 0.2078], ["O", 0.4131, 0.5037, 0.9775], ["O", 0.6399, 0.0755, 0.8579], ["O", 0.8735, 0.7319, 0.03], ["Al", 0.0626, 0.5482, 0.4217], ["O", 0.273, 0.2523, 0.815], ["Er", 0.4412, 0.8159, 0.0259], ["Al", 0.8306, 0.979, 0.7772], ["O", 0.8339, 0.9607, 0.9429]]}, "run_times": ["r²SCAN and HSE06 on the channel in our DFT code, 2 runs (3 to 12 atoms): 24 to 45 s each on 16 vCPUs (AMD EPYC, Intel Xeon).", "melt and quench of the film with PET-MAD, 16 runs (152 atoms): 2,171 to 4,158 s each on 4 vCPUs (AMD EPYC).", "relaxation of the sheet on the film with PET-MAD and D3, 16 runs (188 atoms): 579 to 1,018 s each on 4 vCPUs (AMD EPYC).", "r²SCAN+rVV10 relaxation of the stack in our DFT code, 16 runs (188 atoms): 88 to 176 s each on 16 vCPUs (AMD EPYC, Intel Xeon).", "melt, quench and vibrations of the glass with PET-MAD, on its energy's gradient, 6 runs (115 atoms): 2,101 to 4,535 s each on 4 vCPUs (AMD EPYC, Intel Xeon).", "r²SCAN relaxation of the glass in our DFT code, 6 runs (115 atoms): 203 to 601 s each on 16 vCPUs (AMD EPYC, Intel Xeon).", "levels of the glass in our DFT code, once with HSE06 and twice with dielectric-dependent PBE0, 6 runs (115 atoms): 159 to 315 s each on 16 vCPUs (AMD EPYC, Intel Xeon)."]}